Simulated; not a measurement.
{"material": "amorphous SiO₂/largely crystalline HfO₂ with an oxide layer of 50% Cs and 50% Nb", "family": "dipole layers between amorphous silica and largely crystalline hafnia", "design": {"dopant": "Cs", "codopant": "Nb", "share": 50}, "added_cations_1e14_per_cm2": {"Cs": 3.63, "Nb": 3.63}, "method": "Learned potentials made this structure. NEP89 quenched the two films, and PET-MAD relaxed them, and then, with every mass set to 25 u, melted the middle of the stack at 5000 K, held it at 3200 K for 4.5 ps, cooled it to 1400 K in 9 ps and then to 100 K, and relaxed it. r²SCAN at 500 eV (PAW, Γ point, dipole correction) then relaxed it for up to 12 steps, towards 0.12 eV/Å. Atoms tagged 0 stayed where the potentials put them, and those tagged 2 moved as one body. The undoped stacks' and crystalline oxides' values were calculated beforehand in the DFT code, with the same PAW files. A threshold shift is the vacuum step of a blank, which is the same stack with a layer of HfO₂, less this stack's.", "check_against_measurements": "This method missed its check: for six elements, differences between mean shifts were 0.32 V off, where 0.25 was allowed and predicting no change gives 0.44. That supports a large change's direction, and not its size. The other quantities are unchecked. No measured shift was compared for Cs. No measured shift was compared for Nb.", "limits": "There is no silicon channel, gate metal or fixed charge, and the layer was put at the interface by hand. The potentials have no explicit long-range electrostatics. PET-MAD's energies favour large dipoles more than r²SCAN's do, so it probably exaggerates differences between layers. The slab's free faces can set its gap. The melt's height is fixed by an assumed volume for each oxide, which the added thickness mostly repeats.", "note": "This is one small glass. Its step scatters from glass to glass by 0.6 to 1.2 V, depending on the layer, so only the mean of many is a prediction. A state's shares are as the DFT code divides it among the atoms, and another division would give other shares.", "zero_of_the_shifts": "The blank only adds HfO₂ to HfO₂, which should shift nothing, yet its vacuum step lies 0.26 ± 0.05 V from that of the stack with no layer, for an unknown cause. So the zero of these shifts is unsure by about that much, and those from the blank were mostly more negative than the measured ones.", "threshold_shift_of_all_cells_V": {"mean": -1.12, "standard_error": 0.103, "cells": 126, "mean_from_the_stack_with_no_layer": -0.86}, "r2SCAN": {"vacuum_step_hafnia_less_silica_eV": 1.18, "slab_gap_eV": 2.99, "highest_filled_state_shares": {"O": 0.95, "Si": 0.0, "Hf": 0.05, "Nb": 0.0, "Cs": 0.0}, "lowest_empty_state_shares": {"O": 0.67, "Si": 0.31, "Hf": 0.0, "Nb": 0.0, "Cs": 0.01}, "threshold_shift_V": -2.971, "largest_force_left_eV_per_angstrom": 0.09, "dopants": {"Cs": {"effective_coordination_number": 5.38, "oxygen_bond_angstrom": 3.071, "share_of_its_oxygens_on_Si": 0.24, "share_of_its_oxygens_on_Hf": 0.62}, "Nb": {"effective_coordination_number": 5.15, "oxygen_bond_angstrom": 1.961, "share_of_its_oxygens_on_Si": 0.0, "share_of_its_oxygens_on_Hf": 0.85}}, "Si_O_Si_bridges": 48, "oxygens_on_one_Si": 0, "O_O_bonds": 0}, "structure_from_the_learned_potentials": {"cell_angstrom": [10.5, 10.5, 30.0], "elements": "O O Si O Si O Si O O O O Si O Si O O Si O O O O O O Si O O O O Si O O O Si Si Si O O Si O O Si O Si O O Si Si O O Si O Si Si O Si Si O O O O O O O O O O O Si O O Si Si Hf O O Hf O Hf Hf O O O O O O Hf O Hf O O O O O Hf Hf O Hf Hf O O Hf Hf O O Hf Hf Hf O O Hf O Hf O O O O O O Hf Hf O O O Hf O Hf O O O O O O O O O O O O Hf O O O Hf Hf O Nb O O Nb Cs Cs O O O O O Cs O Nb Cs O O O Nb", "tags": "11100011000100101010111111001111011110100100110001010000101110011011010122222211221222221121222212211121121121211122221212121121112111112112112111111111111111111111", "positions_angstrom": [[7.04, 2.654, 10.347], [3.473, 5.561, 9.89], [0.596, 6.222, 10.819], [10.055, 2.446, 8.934], [4.059, 4.326, 5.984], [10.076, 6.903, 7.775], [3.418, 6.143, 11.396], [7.995, 1.347, 12.398], [9.13, 8.247, 5.897], [6.52, 6.773, 7.738], [8.006, 0.011, 5.829], [4.373, 8.82, 10.578], [5.602, 4.932, 5.918], [1.937, 6.441, 5.676], [1.16, 7.306, 9.738], [5.473, 0.71, 6.566], [6.349, 5.396, 11.885], [7.048, 4.171, 7.97], [7.283, 6.71, 12.198], [9.766, 10.467, 7.682], [8.954, 0.379, 10.136], [4.765, 9.914, 11.737], [3.568, 9.52, 9.352], [3.028, 0.551, 9.284], [4.846, 3.464, 9.306], [9.84, 6.902, 11.602], [3.003, 5.303, 5.138], [2.064, 6.485, 7.301], [8.957, 0.173, 11.725], [6.919, 3.993, 12.57], [2.084, 3.393, 9.301], [4.744, 5.593, 12.2], [3.913, 1.186, 6.41], [8.383, 7.633, 11.384], [6.4, 3.84, 9.414], [3.494, 7.75, 11.384], [1.845, 5.855, 11.838], [9.46, 9.825, 6.192], [6.541, 5.202, 10.286], [7.665, 1.368, 8.023], [1.809, 9.397, 5.933], [8.087, 7.757, 9.784], [6.841, 5.403, 6.915], [6.835, 9.361, 7.942], [8.448, 9.145, 12.048], [0.573, 3.313, 9.882], [6.793, 7.977, 8.797], [0.389, 10.054, 5.408], [3.007, 0.001, 5.7], [4.216, 0.946, 11.789], [3.948, 2.685, 5.691], [3.454, 4.214, 9.007], [1.074, 7.456, 8.136], [0.328, 6.162, 5.371], [9.141, 1.09, 8.698], [9.542, 6.713, 6.249], [2.685, 1.02, 12.427], [3.537, 4.511, 7.464], [10.49, 2.289, 16.195], [5.392, 1.855, 12.439], [0.056, 4.835, 10.142], [3.166, 1.264, 7.856], [1.465, 8.93, 7.496], [0.705, 2.611, 11.362], [5.612, 8.069, 9.906], [2.218, 7.992, 5.171], [0.02, 0.289, 12.254], [6.857, 2.46, 11.959], [8.254, 5.712, 6.135], [1.576, 0.548, 10.046], [6.946, 0.243, 7.072], [1.269, 1.093, 11.568], [9.855, 8.812, 24.425], [2.852, 2.314, 22.856], [8.1, 4.718, 24.852], [8.104, 0.904, 23.337], [9.85, 2.316, 22.853], [4.602, 0.904, 23.34], [4.544, 5.099, 19.571], [7.953, 1.144, 21.256], [2.852, 7.562, 22.84], [1.103, 9.956, 24.857], [6.116, 9.258, 19.056], [8.107, 9.96, 24.858], [9.854, 5.035, 23.037], [6.354, 8.813, 24.429], [6.352, 10.289, 23.048], [1.105, 6.15, 23.32], [1.659, 4.583, 17.251], [8.351, 4.625, 17.76], [4.6, 9.96, 24.862], [1.146, 8.926, 21.059], [9.858, 7.562, 22.837], [2.854, 3.568, 24.438], [6.353, 3.571, 24.433], [8.101, 2.274, 24.809], [2.826, 2.51, 20.782], [9.852, 3.569, 24.435], [9.855, 10.289, 23.041], [8.108, 6.537, 21.175], [4.484, 10.383, 19.709], [8.844, 2.47, 17.288], [4.605, 2.272, 24.813], [4.608, 6.41, 21.154], [6.432, 7.921, 20.689], [1.104, 0.903, 23.335], [9.857, 2.298, 20.642], [9.871, 0.476, 19.629], [1.103, 7.514, 24.796], [9.959, 7.692, 20.638], [1.104, 4.712, 24.853], [1.535, 2.242, 17.424], [4.675, 3.643, 20.999], [4.619, 8.916, 21.093], [6.353, 5.036, 23.032], [8.106, 7.52, 24.791], [6.349, 2.315, 22.853], [2.855, 5.033, 23.039], [2.846, 7.733, 20.741], [8.104, 6.153, 23.318], [2.931, 2.572, 16.049], [4.605, 4.717, 24.854], [8.232, 8.925, 20.429], [2.853, 8.811, 24.428], [1.165, 1.132, 21.136], [7.799, 0.146, 19.224], [1.099, 2.269, 24.81], [2.955, 3.784, 19.202], [9.816, 5.98, 19.356], [1.046, 3.68, 20.936], [6.355, 7.566, 22.839], [4.606, 5.297, 17.446], [2.833, 1.199, 19.173], [2.928, 9.115, 19.166], [8.222, 2.245, 19.2], [8.208, 0.506, 17.294], [4.607, 7.519, 24.791], [7.501, 3.106, 15.977], [6.442, 2.578, 20.644], [2.853, 10.287, 23.044], [1.134, 6.382, 21.131], [6.453, 6.461, 19.256], [4.604, 6.152, 23.318], [1.206, 4.975, 19.36], [2.795, 5.584, 14.875], [7.967, 5.218, 19.55], [0.077, 8.606, 18.862], [5.963, 1.231, 19.182], [1.094, 10.133, 19.385], [9.925, 9.062, 16.007], [5.51, 1.129, 15.614], [6.937, 6.143, 15.862], [8.178, 3.916, 20.917], [4.012, 1.384, 10.264], [5.133, 3.959, 15.439], [6.277, 4.027, 19.051], [10.297, 4.665, 14.412], [4.512, 1.145, 21.263], [6.465, 4.652, 16.634], [4.265, 7.996, 16.646], [0.104, 3.048, 18.754], [2.823, 6.334, 19.245], [1.19, 0.228, 17.554], [3.318, 4.472, 16.138]]}, "structure_after_r2SCAN": {"cell_angstrom": [10.5, 10.5, 30.0], "elements": "O O Si O Si O Si O O O O Si O Si O O Si O O O O O O Si O O O O Si O O O Si Si Si O O Si O O Si O Si O O Si Si O O Si O Si Si O Si Si O O O O O O O O O O O Si O O Si Si Hf O O Hf O Hf Hf O O O O O O Hf O Hf O O O O O Hf Hf O Hf Hf O O Hf Hf O O Hf Hf Hf O O Hf O Hf O O O O O O Hf Hf O O O Hf O Hf O O O O O O O O O O O O Hf O O O Hf Hf O Nb O O Nb Cs Cs O O O O O Cs O Nb Cs O O O Nb", "tags": "11100011000100101010111111001111011110100100110001010000101110011011010122222211221222221121222212211121121121211122221212121121112111112112112111111111111111111111", "positions_angstrom": [[7.05, 2.654, 10.337], [3.462, 5.567, 9.904], [0.596, 6.228, 10.811], [10.055, 2.446, 8.934], [4.059, 4.326, 5.984], [10.076, 6.903, 7.775], [3.42, 6.124, 11.435], [8.017, 1.348, 12.37], [9.13, 8.247, 5.897], [6.52, 6.773, 7.738], [8.006, 0.011, 5.829], [4.368, 8.808, 10.584], [5.602, 4.932, 5.918], [1.937, 6.441, 5.676], [1.161, 7.318, 9.729], [5.473, 0.71, 6.566], [6.387, 5.405, 11.883], [7.048, 4.171, 7.97], [7.284, 6.746, 12.172], [9.766, 10.467, 7.682], [8.957, 0.363, 10.118], [4.776, 9.917, 11.719], [3.555, 9.512, 9.359], [3.031, 0.549, 9.29], [4.852, 3.479, 9.308], [9.844, 6.921, 11.58], [3.003, 5.303, 5.138], [2.064, 6.485, 7.301], [8.971, 0.178, 11.713], [6.981, 4.008, 12.53], [2.084, 3.398, 9.28], [4.786, 5.591, 12.166], [3.913, 1.186, 6.41], [8.389, 7.649, 11.369], [6.41, 3.849, 9.427], [3.508, 7.738, 11.41], [1.83, 5.865, 11.827], [9.46, 9.825, 6.192], [6.571, 5.218, 10.273], [7.665, 1.368, 8.023], [1.809, 9.397, 5.933], [8.094, 7.778, 9.765], [6.841, 5.403, 6.915], [6.835, 9.361, 7.942], [8.454, 9.156, 12.033], [0.577, 3.321, 9.88], [6.793, 7.977, 8.797], [0.389, 10.054, 5.408], [3.007, 0.001, 5.7], [4.236, 0.957, 11.777], [3.948, 2.685, 5.691], [3.456, 4.225, 9.02], [1.074, 7.456, 8.136], [0.328, 6.162, 5.371], [9.141, 1.09, 8.698], [9.542, 6.713, 6.249], [2.7, 1.02, 12.397], [3.537, 4.511, 7.464], [10.643, 1.968, 15.666], [5.415, 1.868, 12.395], [0.061, 4.848, 10.111], [3.166, 1.264, 7.856], [1.465, 8.93, 7.496], [0.717, 2.622, 11.352], [5.601, 8.064, 9.887], [2.218, 7.992, 5.171], [0.036, 0.279, 12.221], [6.885, 2.472, 11.963], [8.254, 5.712, 6.135], [1.575, 0.573, 10.029], [6.946, 0.243, 7.072], [1.28, 1.105, 11.565], [10.034, 8.464, 23.889], [3.031, 1.966, 22.32], [8.28, 4.37, 24.316], [8.283, 0.556, 22.8], [10.029, 1.968, 22.317], [4.782, 0.556, 22.804], [4.718, 4.76, 19.026], [8.125, 0.798, 20.714], [3.031, 7.214, 22.304], [1.283, 9.608, 24.321], [6.292, 8.899, 18.532], [8.286, 9.612, 24.321], [10.033, 4.687, 22.501], [6.533, 8.465, 23.893], [6.531, 9.941, 22.511], [1.284, 5.802, 22.784], [1.844, 4.261, 16.711], [8.517, 4.296, 17.172], [4.779, 9.612, 24.326], [1.318, 8.592, 20.532], [10.038, 7.214, 22.301], [3.033, 3.22, 23.902], [6.532, 3.223, 23.897], [8.28, 1.926, 24.273], [3.021, 2.172, 20.253], [10.031, 3.221, 23.899], [10.034, 9.941, 22.505], [8.278, 6.176, 20.616], [4.664, 10.029, 19.196], [8.994, 2.118, 16.766], [4.784, 1.924, 24.277], [4.801, 6.074, 20.599], [6.594, 7.562, 20.158], [1.283, 0.555, 22.799], [10.029, 1.955, 20.118], [10.043, 0.142, 19.095], [1.282, 7.166, 24.259], [10.128, 7.352, 20.098], [1.283, 4.364, 24.317], [1.683, 1.899, 16.911], [4.859, 3.311, 20.445], [4.792, 8.577, 20.574], [6.533, 4.688, 22.496], [8.285, 7.172, 24.255], [6.528, 1.967, 22.316], [3.034, 4.685, 22.503], [3.024, 7.386, 20.215], [8.283, 5.805, 22.782], [3.081, 2.193, 15.538], [4.784, 4.369, 24.317], [8.404, 8.575, 19.923], [3.032, 8.463, 23.891], [1.351, 0.774, 20.582], [7.979, -0.215, 18.716], [1.278, 1.921, 24.274], [3.124, 3.44, 18.659], [9.982, 5.618, 18.807], [1.232, 3.333, 20.418], [6.534, 7.218, 22.303], [4.771, 4.964, 16.895], [3.016, 0.85, 18.654], [3.096, 8.772, 18.652], [8.389, 1.901, 18.674], [8.386, 0.148, 16.779], [4.786, 7.171, 24.255], [7.614, 2.705, 15.479], [6.615, 2.222, 20.114], [3.032, 9.939, 22.508], [1.307, 6.042, 20.575], [6.636, 6.105, 18.702], [4.783, 5.804, 22.782], [1.378, 4.632, 18.859], [2.961, 5.19, 14.314], [8.144, 4.873, 19.02], [0.24, 8.265, 18.345], [6.14, 0.878, 18.644], [1.276, 9.812, 18.904], [10.113, 8.827, 15.491], [5.652, 0.662, 15.446], [7.079, 5.724, 15.253], [8.348, 3.573, 20.378], [4.032, 1.379, 10.244], [5.284, 3.535, 14.964], [6.464, 3.684, 18.478], [10.299, 4.698, 14.454], [4.706, 0.814, 20.724], [6.626, 4.297, 16.156], [4.151, 7.624, 16.127], [0.265, 2.726, 18.231], [3.006, 5.998, 18.708], [1.366, -0.105, 17.039], [3.492, 4.09, 15.601]]}, "run_times": ["melt and quench of 2 cells with the learned potential PET-MAD, 64 runs (164 atoms): 2,175 to 7,073 s each on 4 vCPUs (AMD EPYC, Intel Xeon).", "r²SCAN relaxation, 127 runs (164 atoms): 113 to 1,420 s each on 16 vCPUs (AMD EPYC, Intel Xeon).", "HSE06 single point, 4 runs (164 atoms): 481 to 994 s each on 16 vCPUs (AMD EPYC, Intel Xeon)."]}